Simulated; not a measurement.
{"formula": "LiEu3SiO4Cl3", "space_group": "Pmna", "property": "a calculation that gave no result", "of": {"calculation": "magnetocrystalline anisotropy", "settings": {"functional": "r2SCAN", "self-consistent": true}}, "method": {"name": "magnetocrystalline anisotropy, for the crystal as relaxed in r²SCAN", "program": "dft"}, "notes": ["The remaining notes are on the crystal's structure and ground state.", "r²SCAN can make the volume of a compound of divalent Eu 5% too small.", "r²SCAN puts europium's filled 4f states too high, so the real gap may be much wider than r²SCAN's.", "r²SCAN can choose the wrong magnetic order, or give one to a crystal that really has none."], "structure": {"cell": {"a": 9.404, "b": 6.969, "c": 13.546}, "sites": [["Li", "2a", 0, 0, 0], ["Li", "2b", 0.5, 0, 0], ["Eu", "4f", 0.2408, 0.5, 0], ["Eu", "4g", 0.25, 0.1684, 0.25], ["Eu", "4h", 0, 0.2774, 0.6907], ["Si", "4h", 0, 0.2931, 0.3885], ["O", "4h", 0, 0.078, 0.341], ["O", "4h", 0, 0.2765, 0.5084], ["O", "8i", 0.1391, 0.4128, 0.3504], ["Cl", "4h", 0, 0.2998, 0.1071], ["Cl", "8i", 0.1834, 0.1653, 0.8742]], "relaxed_in": "r²SCAN", "starting_structure": "a measured one from the Crystallography Open Database"}, "ground_state": {"method": "r²SCAN", "program": "dft", "energy_above_hull_meV_per_atom": 1, "magnetic_order": "ferromagnetic"}, "notes_on_the_results": {"notes": ["The anisotropy is not settled, since the spins' response to spin–orbit coupling comes out unstable. An unstable response may be the method's fault, or the calculated collinear order may be no minimum."]}, "run_times": {"this_calculation": ["r²SCAN single point with force-theorem magnetic anisotropy, stopped by an error, 3 runs (48 atoms, 16 k-points, spin-polarised): 2.9 to 8.6 min each on 16 vCPUs, summing to 17 min."]}}